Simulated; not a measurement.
{"formula": "MoO2(HPO4)·H2O", "space_group": "P2_1/m", "property": "Bader charges", "method": {"name": "r²SCAN+rVV10, with Bader's analysis of the density", "program": "our DFT code", "known_error": "In our tests on over 100 crystals, our DFT code's and VASP's mean charges of an element differed by 0.01 e in the median, and by about 0.3 e at most, in perchlorates, where our DFT code's match a calculation with all the electrons."}, "notes": ["Sites are numbered by element in the order of the structure's list, and are given only where an element's atoms differ by 0.05 e or more.", "A Bader charge is not an oxidation state: in a salt it's usually smaller, and in an alloy it also counts how the atoms share the space.", "Our own script averages the atoms' charges, and gives any maximum of the density on a bond between two like atoms of a non-metal or metalloid to those atoms.", "The remaining notes are on the crystal's structure and ground state.", "In a wide-gap oxide of Ti, V, Nb, Ta, Mo or W, the gap in r²SCAN+rVV10 is typically 0 to 15% below the measured edge of absorption, by our tests."], "values": {"mean_charges_e": {"Mo": 2.87, "H": 0.66, "P": 3.91, "O": -1.25}, "charges_of_unlike_sites_e": {"O1": -1.5, "O2": -0.87, "O3": -0.8, "O4": -1.45, "O5": -1.24, "O6": -1.44}, "mean_basin_volumes_Å3": {"Mo": 9.0, "H": 1.7, "P": 2.8, "O": 16.5}}, "structure": {"cell": {"a": 6.652, "b": 6.317, "c": 6.994, "beta": 110.7}, "sites": [["Mo", "2e", 0.2228, 0.25, 0.3351], ["H", "2e", 0.5008, 0.25, 0.8021], ["H", "2e", 0.7542, 0.25, 0.2047], ["H", "2e", 0.8429, 0.25, 0.4445], ["P", "2e", 0.8394, 0.25, 0.8342], ["O", "2e", 0.0421, 0.25, 0.0184], ["O", "2e", 0.2896, 0.25, 0.5952], ["O", "2e", 0.4603, 0.25, 0.2989], ["O", "2e", 0.6458, 0.25, 0.9125], ["O", "2e", 0.8841, 0.25, 0.325], ["O", "4f", 0.1765, 0.5602, 0.3073]], "relaxed_in": "r²SCAN+rVV10", "starting_structure": "a measured one, of the deuterated compound, from the Crystallography Open Database"}, "ground_state": {"method": "r²SCAN+rVV10", "program": "our DFT code", "energy_above_hull_meV_per_atom": 0, "magnetic_order": "none"}, "notes_on_the_results": {"notes": ["The basins leave out 4% of the cell, where the density is under 0.001 electrons per bohr³."]}, "run_times": {"this_property": ["Our DFT code, r²SCAN+rVV10 single point with Bader charges (24 atoms, 150 k-points): 13 s on 16 vCPUs (AMD EPYC)."]}}